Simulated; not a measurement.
{"formula": "AgC2O2", "space_group": "P2_1/c", "property": "electronic permittivity and Born charges", "method": {"name": "HSE06 perturbation theory, with the ions held, on the structure from r²SCAN+rVV10", "program": "dft", "known_error": "In our tests of HSE06 on 19 crystals without moments, the electronic permittivity was typically 2% from the measured one, and at worst 35% too low."}, "notes": ["The indices and the reflectance, at normal incidence, hold well below the gap and above the vibrations, and the polarisability is by Clausius and Mossotti's relation. A single permittivity is a mean over directions, and the single index and the reflectance follow from the mean electronic permittivity. The principal indices are listed lowest first, and the birefringence is their spread.", "Tensors have x along a and y in the plane of a and b, and a Born tensor is that of the atom at its site's listed position, with a row for each direction of the field. An element's sites are numbered in the structure's order.", "The structure's stability wasn't tested in HSE06.", "The remaining notes are on the crystal's structure and ground state.", "r²SCAN+rVV10 puts Cu's and Ag's filled d levels too high, so such a compound's gap is typically 0.8 to 1.5 eV too narrow, and can close."], "caution": "The crystal's structure or ground state is in some doubt; see the notes after the results.", "structure": {"cell": {"a": 3.283, "b": 6.534, "c": 11.193, "beta": 79.29}, "sites": [["Ag", "4e", 0.387, 0.0198, 0.3356], ["C", "4e", 0.0158, 0.5457, 0.5875], ["C", "4e", 0.1143, 0.1426, 0.0172], ["O", "4e", 0.0271, 0.6148, 0.6916], ["O", "4e", 0.2539, 0.1824, 0.53]], "relaxed_in": "r²SCAN+rVV10", "starting_structure": "a calculated one from the Materials Cloud three-dimensional crystals database, as copied in the data set Massive Atomic Diversity"}, "values": {"electronic_permittivity": 3.9, "refractive_index": 1.98, "principal_refractive_indices": [1.768, 2.046, 2.095], "birefringence": 0.327, "reflectance_below_the_gap": 0.107, "electronic_polarisability_Å3_per_formula_unit": 6.92, "electronic_permittivity_tensor": [[3.27, 0, 0.41], [0, 4.19, 0], [0.41, 0, 4.24]], "born_charges_e": [{"site": "Ag", "mean": 1.48, "tensor": [[1.32, -0.16, 0.11], [-0.11, 1.49, 0.03], [0.1, 0.28, 1.63]]}, {"site": "C1", "mean": 0.98, "tensor": [[0.1, 0.78, 0.69], [0.65, -0.57, 1.1], [0.61, 1.5, 3.4]]}, {"site": "C2", "mean": 1.09, "tensor": [[0.86, 1.41, -0.14], [1.4, 3.34, 0.7], [-0.03, 0.93, -0.93]]}, {"site": "O1", "mean": -1.75, "tensor": [[-1.03, -0.24, -0.61], [-0.04, -1.03, -0.54], [-0.48, -0.82, -3.17]]}, {"site": "O2", "mean": -1.8, "tensor": [[-1.25, 1.03, -0.05], [0.95, -3.23, 0.26], [-0.21, 0.47, -0.93]]}]}, "ground_state": {"method": "r²SCAN+rVV10", "program": "dft", "energy_above_hull_meV_per_atom": 432, "magnetic_order": "none"}, "notes_on_the_results": {"notes": ["The remaining notes are on the crystal's structure and ground state.", "The crystal's relaxation moved far from the starting structure.", "The crystal's strongest bonds, judged by their lengths, formed layers before its relaxation, and now form a three-dimensional network.", "Another structure of this formula, one from the Materials Project in space group C2/c, lies 8 meV per atom below the crystal."]}, "run_times": {"this_property": ["HSE06 single point (20 atoms, 20 k-points): 21 s on 16 vCPUs (Intel Xeon).", "HSE06 DFPT permittivity and Born charges with their ground state (20 atoms, 20 k-points, further k-points of its own for the field's response): 1.8 min on 16 vCPUs (Intel Xeon).", "Together these used 34 vCPU-minutes."]}}